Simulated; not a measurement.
{"series": "Molecular crystals with Si bonded to C, P, and no metal", "what_changes": "the molecule", "about": "These values are gathered from the members' own records, and the series may have further members that aren't given here. A pair of members is compared in the methods that have both. The methods disagree on it if two put it in opposite orders, each by more than any stated margin, and it's otherwise too close to tell if one is within that margin. Signs are counted likewise. A percentage is null where the mean size is within the margin. Agreement between methods doesn't show that they're right.", "quantities": [{"quantity": "the static energy of sublimation, in kJ/mol", "methods_and_checks": ["Plane-wave PAW DFT in VASP 6.6.1, at 520 eV, without spin–orbit coupling. rev-vdW-DF2 relaxed the crystal, with its cell and in its starting symmetry unless a mode at Γ proved clearly unstable, and the free molecule. r²SCAN-D4, r²SCAN+rVV10 and, in all but the dearest crystals, PBE0-D4 are single points on those structures. The compound is taken to stay this crystal and to evaporate whole: melting, other crystal forms, the loss of a ligand and decomposition weren't calculated, so a value doesn't show that it can be sublimed. In a check against measurements, rev-vdW-DF2 met our marks for enthalpies and temperatures, but missed our mark for changes between like compounds. They're mostly halides, carbonyls, cyclopentadienyls and β-diketonates, with no amide or alkoxide. Some vibrations, single points and gases' shapes were redone after its first scores. On 69 measured crystals the enthalpy's mean error was 13% in rev-vdW-DF2, 13% in r²SCAN-D4, 19% in r²SCAN+rVV10 and 11% in PBE0-D4, with biases of +8%, +3%, +17% and +3%. Part of that is the measurements', as two of one compound differ by 13% on average, in the 39 that have several. In rev-vdW-DF2 the change between 92 like pairs was off by 14 kJ/mol (81% of its mean size), with the right sign in 40 of the 53 changes of 10 kJ/mol or more. On 29, the kelvins at which a measured pressure is reached were off by 8%, 12%, 8% and 12%, in that order of methods, and the pressures by a mean 1.0, 1.6, 1.0 and 1.7 powers of ten. For the 16 metal-organics, hypothetical packings included, log10 of the calculated pressure over the measured one averaged +1.2, +1.9, +0.1 and +2.4, and 9 M(acac)3's entropies of sublimation were 12 to 20% too high, which r²SCAN+rVV10's high enthalpies offset. Hypothetical packings were off by 24% in 25 enthalpies and 15% in 6 temperatures, in rev-vdW-DF2. The worst temperature, ZrBr4's, was off by -44%."], "members": [{"member": "C11H23PSi (C[Si](C)(C)P1C2CCCC1CCC2) in P2_1/c, COD 7111852", "rev-vdW-DF2": 104.7, "r²SCAN-D4": 92.1, "r²SCAN+rVV10": 105.0, "PBE0-D4": 89.0}, {"member": "C9H27PSi3 (C[Si](C)(C)P([Si](C)(C)C)[Si](C)(C)C) in P2_1/c, COD 2003555", "rev-vdW-DF2": 96.2, "r²SCAN-D4": 82.0, "r²SCAN+rVV10": 91.1, "PBE0-D4": 83.3}], "agreement": {"margin": 2.0, "all methods": {"on_each_member's_sign": {"agree": 2, "disagree": 0}, "on_each_pair's_order": {"agree": 1, "disagree": 0}}, "r²SCAN-D4 against rev-vdW-DF2": {"on_each_member's_sign": {"agree": 2, "disagree": 0}, "on_each_pair's_order": {"agree": 1, "disagree": 0}, "mean_difference": -13.4, "mean_absolute_difference_as_percent_of_the_mean_size": 13.3, "mean_absolute_difference_in_changes_between_members_as_percent_of_their_mean_size": 18.8}, "r²SCAN+rVV10 against rev-vdW-DF2": {"on_each_member's_sign": {"agree": 2, "disagree": 0}, "on_each_pair's_order": {"agree": 1, "disagree": 0}, "mean_difference": -2.4, "mean_absolute_difference_as_percent_of_the_mean_size": 2.7, "mean_absolute_difference_in_changes_between_members_as_percent_of_their_mean_size": 63.5}, "PBE0-D4 against rev-vdW-DF2": {"on_each_member's_sign": {"agree": 2, "disagree": 0}, "on_each_pair's_order": {"agree": 1, "disagree": 0}, "mean_difference": -14.3, "mean_absolute_difference_as_percent_of_the_mean_size": 14.2, "mean_absolute_difference_in_changes_between_members_as_percent_of_their_mean_size": 32.9}}}]}